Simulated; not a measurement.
{"formula": "BaAg3F6", "space_group": "Cmmm", "property": "electric field gradients and quadrupole couplings", "method": {"name": "r²SCAN", "program": "dft", "known_error": "In our tests on 74 crystals, none a known magnet or with a U, 83 quadrupole couplings lay typically 10% from the measured ones, but small ones can be far off, and in four salts with nearly degenerate d orbitals Fe's Mössbauer splittings were mostly 1.6 to 3 times too large."}, "notes": ["The gradients are for atoms at rest. Vzz is the tensor's principal value of largest size. A coupling is the size of eQVzz/h, for the isotope's tabulated quadrupole moment Q (Stone, IAEA, INDC(NDS)-0833, 2021). A site's number counts its element's sites in the structure's order.", "The gradients are those of the magnetic state, whose order, uneven filling of the orbitals or slight distortion can give a site a gradient or an asymmetry that the structure's symmetry forbids. Where it makes a site's atoms differ, the largest is given. An NQR line leaves out the hyperfine field of that order, which would split it.", "The remaining notes are on the crystal's structure and ground state.", "r²SCAN can choose the wrong magnetic order, or give one to a crystal that really has none."], "caution": "Some of these results are doubtful; see the notes after them.", "values": {"sites": {"Ag1": {"Vzz_1e21_V_per_m2": 4.52, "asymmetry": 0.64}, "Ag2": {"Vzz_1e21_V_per_m2": 6.51, "asymmetry": 0.89}, "Ba": {"Vzz_1e21_V_per_m2": 3.53, "asymmetry": 0.12, "Vzz_axis": "along a", "isotope": "137Ba", "quadrupole_coupling_size_MHz": 20.1, "highest_NQR_line_MHz": 10.1}, "F1": {"Vzz_1e21_V_per_m2": -4.21, "asymmetry": 0.86}, "F2": {"Vzz_1e21_V_per_m2": 9.3, "asymmetry": 0.42}}}, "structure": {"cell": {"a": 7.766, "b": 11.432, "c": 4.081}, "sites": [["Ag", "2a", 0, 0, 0], ["Ag", "4f", 0.25, 0.25, 0.5], ["Ba", "2b", 0.5, 0, 0], ["F", "4j", 0, 0.3591, 0.5], ["F", "8p", 0.1991, 0.1242, 0]], "relaxed_in": "r²SCAN", "starting_structure": "a calculated one from the Alexandria database"}, "ground_state": {"method": "r²SCAN", "program": "dft", "energy_above_hull_meV_per_atom": 57, "magnetic_order": "antiferromagnetic"}, "notes_on_the_results": {"notes": ["Where the asymmetry is near 1, Vzz's sign and axis say little.", "The remaining notes are on the crystal's structure and ground state.", "Without a U, the gap in r²SCAN of a compound with moments on an open d shell can be several times too narrow."]}, "run_times": {"this_property": ["r²SCAN single point with electric field gradients (20 atoms, 294 k-points, spin-polarised): 32 s on 16 vCPUs (AMD EPYC)."]}}